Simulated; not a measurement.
{"material": "NiAl on 4H-SiC(000-1)", "family": "contacts to silicon carbide", "design": {"semiconductor": "4H-SiC", "face": "(000-1)", "contact": "NiAl"}, "name": "NiAl on 4H-SiC(000-1)", "semiconductor": "4H-SiC", "semiconductor_face": "(000-1)", "contact": "NiAl", "contact_structure": "CsCl type", "contact_space_group": "Pm-3m", "spin": "none, so any magnetic order is left out", "terminating_element": null, "segregated_element": null, "method": "Periodic cells of alternating semiconductor and contact, each with two interfaces and its own orientation of the contact, which takes the strain. The learned potential PET-MAD chose each cell's endings and arrangement. Our DFT code then relaxed all but the semiconductor's middle in r²SCAN (PAW, 480 eV). A barrier joins r²SCAN's Fermi level to the bulk's HSE06 band edges through the electrostatic potential in that middle, with spin–orbit coupling in the valence edge. It is the named face's, and the interface energy is the mean of that face's and the opposite one's. The interface energy is against the bulk semiconductor and the strained contact, whose strain energy is the learned potential's, at the chemical potentials given, which are in the middle of any range that is left free, and against the pure element for any added atoms. That with no reservoir has each cell at the potentials that favour it least, of those that the two crystals allow. A relaxation has settled once its forces are under 0.12 eV/Å and the next step promises under 0.03 eV, or once they are under 0.35 eV/Å and two steps have gained under 0.03 eV.", "check_against_measurements": {"summary": "This method failed its comparison with measurements on such contacts. Against 8 published barriers of cleanly laid or reacted contacts on bare 6H-SiC, it was 0.39 eV off (root mean square), and 0.18 eV too high on average. Seven more, on oxygen-covered 3C-SiC, were 0.71 eV too low. Over all 15, the difference between two contacts was 0.51 eV off, which is worse than the 0.41 eV of predicting none, and had the right sign in only 12 of 23 pairs that differ by 0.2 eV or more. Most compounds, and interface energies, are unchecked. The calculated gaps are 0.11 to 0.14 eV under the measured ones in Hara's thesis (Kyoto University). So these values are this method's, and aren't known to be a real contact's.", "properties": {}}, "notes": ["on this polar face the barrier is rough, as the potential's slope in the semiconductor's middle is followed in a straight line to the face", "every interface is clean and at 0 K; the search lets the outer 3 to 4 Å of each crystal mix, which for a reactive metal can take up most or all of the contact, as that may be only 11 Å thick", "the search is short and can miss the lowest arrangement, and the barriers have no image lowering or band bending", "the k-mesh is shifted to leave out the zone's centre, so states at a band's very edge aren't sampled; a negative barrier means that the Fermi level lies in the band, and its size is rough", "VASP supplied the band edges' small steps from the k-mesh to the true extrema, and the spin–orbit shift", "the search could add or remove outer atoms, so the element that meets the contact needn't be the one that usually ends this face"], "electron_barrier_eV": 1.28, "hole_barrier_eV": 1.86, "hse06_band_gap_eV": 3.14, "interface_energy_J_per_m2": 2.09, "interface_energy_with_no_reservoir_J_per_m2": 3.01, "values_are": "means over the cells", "cells_without_a_result": 0, "barrier_standard_error_eV": 0.28, "barrier_standard_error_is": "from these cells' scatter", "chemical_potentials_against_the_elements_eV": {"Si": -0.36, "C": -0.36, "Ni": -0.68, "Al": -0.68}, "cells": [{"contact_face": "(111)", "contact_strains_percent": [0.5, 0.5], "area_angstrom2": 57.4, "formula": "C56Al28Ni32Si63", "electron_barrier_eV": 1.56, "hole_barrier_eV": 1.57, "interface_energy_J_per_m2": 2.27, "rough_electron_barrier_at_the_opposite_face_eV": 1.24, "k_mesh": [4, 4, 1], "largest_force_eV_per_angstrom": 0.098, "relaxation_settled": true, "thickest_mixed_layer_angstrom": 0.0, "contact_atoms": 60, "contact_atoms_over_3.6_angstrom_from_the_semiconductors": 37, "structure_from_the_learned_potential": {"lattice_angstrom": [[6.152, 5.327, 0.0], [-7.689, 2.664, 0.0], [3.077, 0.676, 34.769]], "species": ["Al", "Al", "Al", "Al", "Ni", "Ni", "Ni", "Ni", "Al", "Al", "Al", "Al", "Ni", "Ni", "Ni", "Ni", "Si", "Si", "Si", "Si", "Si", "Si", "Si", "C", "C", "C", "C", "C", "C", "C", "Si", "Si", "Si", "Si", "Si", "Si", "Si", "C", "C", "C", "C", "C", "C", "C", "Si", "Si", "Si", "Si", "Si", "Si", "Si", "C", "C", "C", "C", "C", "C", "C", "Si", "Si", "Si", "Si", "Si", "Si", "Si", "C", "C", "C", "C", "C", "C", "C", "Si", "Si", "Si", "Si", "Si", "Si", "Si", "C", "C", "C", "C", "C", "C", "C", "Si", "Si", "Si", "Si", "Si", "Si", "Si", "C", "C", "C", "C", "C", "C", "C", "Si", "Si", "Si", "Si", "Si", "Si", "Si", "C", "C", "C", "C", "C", "C", "C", "Si", "Si", "Si", "Si", "Si", "Si", "Si", "C", "C", "C", "C", "C", "C", "C", "Si", "Si", "Si", "Si", "Si", "Si", "Si", "Ni", "Ni", "Ni", "Ni", "Al", "Al", "Al", "Al", "Ni", "Ni", "Ni", "Ni", "Al", "Al", "Al", "Al", "Ni", "Ni", "Ni", "Ni", "Al", "Al", "Al", "Al", "Ni", "Ni", "Ni", "Ni", "Al", "Al", "Al", "Al", "Ni", "Ni", "Ni", "Ni", "Al", "Al", "Al", "Al", "Ni", "Ni", "Ni", "Ni"], "cartesian_positions_angstrom": [[-0.012, 7.308, -14.634], [-3.09, 4.629, -14.575], [3.869, 5.992, -14.566], [0.744, 3.319, -14.533], [3.092, 3.757, -14.036], [-0.741, 5.131, -13.771], [-3.911, 2.41, -13.742], [0.02, 1.082, -13.727], [-1.635, 2.934, -13.052], [-2.359, 6.755, -12.896], [-5.393, 4.278, -12.884], [1.681, 5.499, -12.869], [0.034, 7.288, -12.275], [-2.026, 0.751, -12.094], [0.419, 3.548, -12.015], [3.092, 3.621, -11.717], [0.019, 5.416, -10.485], [-1.459, 7.95, -10.477], [-4.703, 2.624, -10.475], [-1.535, 2.66, -10.466], [-3.079, 5.331, -10.376], [1.564, 2.643, -10.283], [3.043, 5.365, -10.261], [-3.107, 3.528, -9.878], [-0.01, 3.583, -9.83], [-1.488, 0.888, -9.83], [-1.545, 6.198, -9.769], [-6.156, 3.556, -9.709], [1.523, 6.23, -9.7], [3.082, 3.566, -9.67], [-3.084, 3.543, -7.924], [-0.001, 3.568, -7.901], [-1.52, 0.893, -7.893], [-1.538, 6.214, -7.876], [-6.154, 3.551, -7.842], [1.528, 6.222, -7.837], [3.084, 3.556, -7.813], [-1.548, 4.433, -7.282], [-3.065, 1.777, -7.274], [-0.002, 1.794, -7.265], [4.624, 4.453, -7.25], [-4.604, 4.432, -7.249], [1.529, 4.44, -7.243], [-0.011, 7.104, -7.234], [-0.002, 1.785, -5.356], [1.533, 4.44, -5.346], [-4.608, 4.435, -5.349], [4.619, 4.447, -5.349], [-3.07, 1.78, -5.361], [-1.542, 4.437, -5.365], [-0.004, 7.104, -5.343], [-6.154, 3.556, -4.726], [3.077, 3.553, -4.727], [-3.073, 3.55, -4.725], [-1.54, 6.211, -4.725], [-1.536, 0.892, -4.726], [-0.005, 3.556, -4.725], [1.542, 6.219, -4.726], [-6.152, 3.552, -2.832], [3.076, 3.552, -2.832], [-3.076, 3.552, -2.832], [-1.538, 6.215, -2.832], [-1.538, 0.888, -2.832], [0.0, 3.552, -2.832], [1.538, 6.215, -2.832], [-4.614, 2.664, -2.209], [-3.076, 5.327, -2.209], [-1.538, 2.664, -2.209], [0.0, 5.327, -2.209], [0.0, 0.0, -2.209], [1.538, 2.664, -2.209], [3.076, 5.327, -2.209], [-4.614, 2.664, -0.315], [-3.076, 5.327, -0.315], [-1.538, 2.664, -0.315], [0.0, 5.327, -0.315], [0.0, 0.0, -0.315], [1.538, 2.664, -0.315], [3.076, 5.327, -0.315], [-6.152, 3.552, 0.315], [3.076, 3.552, 0.315], [-3.076, 3.552, 0.315], [-1.538, 6.215, 0.315], [-1.538, 0.888, 0.315], [0.0, 3.552, 0.315], [1.538, 6.215, 0.315], [-6.152, 3.552, 2.203], [3.076, 3.552, 2.203], [-3.076, 3.552, 2.203], [-1.538, 6.215, 2.203], [-1.538, 0.888, 2.203], [0.0, 3.552, 2.203], [1.538, 6.215, 2.203], [0.0, 1.776, 2.826], [1.538, 4.44, 2.826], [-4.614, 4.44, 2.826], [4.614, 4.44, 2.826], [-3.076, 1.776, 2.826], [-1.538, 4.44, 2.826], [0.0, 7.103, 2.826], [0.011, 1.785, 4.716], [1.538, 4.444, 4.728], [-4.614, 4.439, 4.713], [4.617, 4.424, 4.716], [-3.09, 1.78, 4.716], [-1.534, 4.437, 4.728], [-0.004, 7.1, 4.728], [-6.141, 3.552, 5.355], [3.071, 3.54, 5.355], [-3.083, 3.56, 5.354], [-1.533, 6.2, 5.381], [-1.538, 0.887, 5.281], [0.01, 3.563, 5.379], [1.522, 6.216, 5.38], [-1.538, 0.885, 7.126], [-3.08, 3.565, 7.245], [3.062, 3.539, 7.246], [-6.137, 3.543, 7.246], [0.007, 3.562, 7.291], [-1.531, 6.199, 7.293], [1.523, 6.212, 7.292], [-1.536, 2.643, 7.767], [3.09, 5.337, 7.769], [6.134, 5.331, 7.77], [-4.6, 2.657, 7.914], [1.528, 2.65, 7.913], [-3.082, 5.339, 7.914], [0.0, 5.324, 8.023], [-1.772, 2.414, 9.601], [-0.1, 0.324, 9.603], [3.412, 5.258, 9.604], [1.263, 2.247, 9.783], [-4.119, 2.631, 9.783], [-3.301, 5.772, 9.784], [0.001, 5.324, 10.063], [-4.615, 4.436, 11.111], [-1.56, 6.777, 11.13], [-0.48, 3.245, 11.133], [2.039, 5.949, 11.136], [-1.54, 0.888, 11.893], [-2.302, 4.704, 11.929], [1.686, 3.643, 11.927], [-5.539, 2.299, 11.933], [-0.0, 5.323, 12.708], [0.76, 1.388, 12.745], [-3.125, 2.626, 12.748], [3.897, 3.969, 12.744], [-4.616, 4.435, 13.59], [-0.768, 3.101, 13.578], [-1.545, 7.097, 13.568], [2.307, 5.772, 13.576], [-1.539, 0.883, 14.391], [-5.414, 2.216, 14.424], [1.552, 3.571, 14.418], [-2.298, 4.852, 14.424], [0.764, 1.339, 15.212], [-3.086, 2.651, 15.212], [3.853, 3.986, 15.213], [-0.001, 5.32, 15.213], [2.309, 5.759, 16.042], [-1.532, 7.097, 16.023], [-0.78, 3.108, 16.048], [-4.617, 4.432, 16.061], [-1.54, 0.883, 16.87], [-5.383, 2.212, 16.879], [1.537, 3.545, 16.866], [-2.313, 4.872, 16.886], [0.006, 5.303, 17.686], [3.835, 3.987, 17.697], [-3.083, 2.652, 17.7], [0.766, 1.344, 17.694], [2.315, 5.76, 18.531], [-1.537, 7.091, 18.437], [-0.783, 3.1, 18.544], [-4.621, 4.431, 18.555], [-2.334, 4.883, 19.386], [1.522, 3.554, 19.312], [-5.378, 2.178, 19.357], [-1.517, 0.868, 19.361]]}, "structure_relaxed_in_r2scan": {"lattice_angstrom": [[6.152, 5.327, 0.0], [-7.689, 2.664, 0.0], [3.076, 0.741, 34.763]], "species": ["Al", "Al", "Al", "Al", "Ni", "Ni", "Ni", "Ni", "Al", "Al", "Al", "Al", "Ni", "Ni", "Ni", "Ni", "Si", "Si", "Si", "Si", "Si", "Si", "Si", "C", "C", "C", "C", "C", "C", "C", "Si", "Si", "Si", "Si", "Si", "Si", "Si", "C", "C", "C", "C", "C", "C", "C", "Si", "Si", "Si", "Si", "Si", "Si", "Si", "C", "C", "C", "C", "C", "C", "C", "Si", "Si", "Si", "Si", "Si", "Si", "Si", "C", "C", "C", "C", "C", "C", "C", "Si", "Si", "Si", "Si", "Si", "Si", "Si", "C", "C", "C", "C", "C", "C", "C", "Si", "Si", "Si", "Si", "Si", "Si", "Si", "C", "C", "C", "C", "C", "C", "C", "Si", "Si", "Si", "Si", "Si", "Si", "Si", "C", "C", "C", "C", "C", "C", "C", "Si", "Si", "Si", "Si", "Si", "Si", "Si", "C", "C", "C", "C", "C", "C", "C", "Si", "Si", "Si", "Si", "Si", "Si", "Si", "Ni", "Ni", "Ni", "Ni", "Al", "Al", "Al", "Al", "Ni", "Ni", "Ni", "Ni", "Al", "Al", "Al", "Al", "Ni", "Ni", "Ni", "Ni", "Al", "Al", "Al", "Al", "Ni", "Ni", "Ni", "Ni", "Al", "Al", "Al", "Al", "Ni", "Ni", "Ni", "Ni", "Al", "Al", "Al", "Al", "Ni", "Ni", "Ni", "Ni"], "cartesian_positions_angstrom": [[-0.004, 7.274, -14.652], [-3.07, 4.577, -14.583], [3.888, 5.948, -14.582], [0.747, 3.284, -14.51], [3.113, 3.711, -14.057], [-0.733, 5.126, -13.743], [-3.897, 2.368, -13.781], [0.04, 1.033, -13.703], [-1.597, 2.874, -13.048], [-2.376, 6.732, -12.893], [-5.363, 4.264, -12.881], [1.712, 5.47, -12.882], [0.053, 7.276, -12.277], [-2.053, 0.71, -12.132], [0.394, 3.619, -11.969], [3.076, 3.615, -11.718], [0.03, 5.43, -10.484], [-1.472, 7.955, -10.485], [-4.717, 2.642, -10.481], [-1.547, 2.664, -10.472], [-3.072, 5.345, -10.386], [1.561, 2.641, -10.284], [3.036, 5.378, -10.27], [-3.111, 3.538, -9.872], [-0.017, 3.586, -9.815], [-1.488, 0.896, -9.808], [-1.538, 6.206, -9.761], [-6.171, 3.564, -9.7], [1.529, 6.248, -9.691], [3.081, 3.576, -9.676], [-3.088, 3.549, -7.928], [-0.005, 3.574, -7.903], [-1.52, 0.898, -7.893], [-1.539, 6.218, -7.879], [-6.16, 3.56, -7.842], [1.53, 6.23, -7.839], [3.078, 3.563, -7.827], [-1.55, 4.439, -7.275], [-3.065, 1.784, -7.264], [-0.004, 1.801, -7.25], [4.621, 4.456, -7.246], [-4.607, 4.44, -7.245], [1.527, 4.446, -7.238], [-0.01, 7.111, -7.226], [-0.004, 1.788, -5.354], [1.53, 4.442, -5.348], [-4.608, 4.438, -5.352], [4.617, 4.449, -5.352], [-3.071, 1.782, -5.361], [-1.544, 4.44, -5.366], [-0.006, 7.106, -5.344], [-6.154, 3.558, -4.722], [3.076, 3.555, -4.724], [-3.074, 3.552, -4.722], [-1.541, 6.214, -4.721], [-1.537, 0.894, -4.721], [-0.006, 3.558, -4.72], [1.54, 6.22, -4.723], [-6.152, 3.552, -2.832], [3.076, 3.552, -2.832], [-3.076, 3.552, -2.832], [-1.538, 6.215, -2.832], [-1.538, 0.888, -2.832], [0.0, 3.552, -2.832], [1.538, 6.215, -2.832], [-4.614, 2.664, -2.209], [-3.076, 5.327, -2.209], [-1.538, 2.664, -2.209], [0.0, 5.327, -2.209], [0.0, 0.0, -2.209], [1.538, 2.664, -2.209], [3.076, 5.327, -2.209], [-4.614, 2.664, -0.315], [-3.076, 5.327, -0.315], [-1.538, 2.664, -0.315], [0.0, 5.327, -0.315], [0.0, 0.0, -0.315], [1.538, 2.664, -0.315], [3.076, 5.327, -0.315], [-6.152, 3.552, 0.315], [3.076, 3.552, 0.315], [-3.076, 3.552, 0.315], [-1.538, 6.215, 0.315], [-1.538, 0.888, 0.315], [0.0, 3.552, 0.315], [1.538, 6.215, 0.315], [-6.152, 3.552, 2.203], [3.076, 3.552, 2.203], [-3.076, 3.552, 2.203], [-1.538, 6.215, 2.203], [-1.538, 0.888, 2.203], [0.0, 3.552, 2.203], [1.538, 6.215, 2.203], [0.0, 1.776, 2.826], [1.538, 4.44, 2.826], [-4.614, 4.44, 2.826], [4.614, 4.44, 2.826], [-3.076, 1.776, 2.826], [-1.538, 4.44, 2.826], [0.0, 7.103, 2.826], [0.008, 1.782, 4.721], [1.535, 4.441, 4.73], [-4.615, 4.436, 4.715], [4.615, 4.424, 4.721], [-3.089, 1.777, 4.721], [-1.534, 4.436, 4.73], [-0.005, 7.097, 4.73], [-6.143, 3.549, 5.352], [3.07, 3.539, 5.35], [-3.082, 3.557, 5.352], [-1.534, 6.2, 5.374], [-1.539, 0.884, 5.289], [0.006, 3.558, 5.376], [1.523, 6.214, 5.374], [-1.541, 0.881, 7.136], [-3.084, 3.559, 7.245], [3.065, 3.534, 7.243], [-6.141, 3.544, 7.246], [0.006, 3.555, 7.291], [-1.538, 6.197, 7.289], [1.522, 6.212, 7.289], [-1.54, 2.636, 7.776], [3.088, 5.33, 7.77], [6.131, 5.329, 7.776], [-4.605, 2.657, 7.909], [1.529, 2.648, 7.91], [-3.083, 5.331, 7.909], [-0.004, 5.321, 8.004], [-1.785, 2.454, 9.618], [-0.068, 0.303, 9.618], [3.361, 5.208, 9.609], [1.279, 2.244, 9.784], [-4.14, 2.637, 9.787], [-3.292, 5.755, 9.786], [-0.001, 5.314, 10.009], [-4.612, 4.436, 11.12], [-1.545, 6.713, 11.105], [-0.435, 3.283, 11.103], [1.968, 5.969, 11.089], [-1.539, 0.872, 11.917], [-2.314, 4.667, 11.927], [1.726, 3.658, 11.91], [-5.569, 2.325, 11.927], [0.004, 5.317, 12.69], [0.775, 1.441, 12.763], [-3.166, 2.602, 12.755], [3.94, 3.927, 12.775], [-4.611, 4.433, 13.595], [-0.782, 3.099, 13.553], [-1.539, 7.109, 13.554], [2.312, 5.768, 13.546], [-1.551, 0.881, 14.392], [-5.433, 2.218, 14.407], [1.551, 3.589, 14.392], [-2.281, 4.86, 14.423], [0.769, 1.358, 15.21], [-3.094, 2.656, 15.21], [3.864, 3.98, 15.218], [0.006, 5.327, 15.198], [2.319, 5.744, 16.012], [-1.501, 7.117, 16.023], [-0.789, 3.129, 16.028], [-4.606, 4.44, 16.078], [-1.542, 0.892, 16.865], [-5.369, 2.219, 16.877], [1.539, 3.55, 16.864], [-2.304, 4.886, 16.894], [0.028, 5.324, 17.662], [3.842, 3.99, 17.702], [-3.078, 2.666, 17.699], [0.757, 1.345, 17.673], [2.328, 5.767, 18.522], [-1.528, 7.106, 18.429], [-0.775, 3.125, 18.523], [-4.621, 4.447, 18.564], [-2.333, 4.909, 19.411], [1.521, 3.574, 19.314], [-5.352, 2.175, 19.361], [-1.516, 0.903, 19.358]]}}, {"contact_face": "(100)", "contact_strains_percent": [-6.0, -7.0], "area_angstrom2": 57.4, "formula": "C56Al32Ni40Si63", "electron_barrier_eV": 1.0, "hole_barrier_eV": 2.14, "interface_energy_J_per_m2": 1.92, "rough_electron_barrier_at_the_opposite_face_eV": 1.31, "k_mesh": [6, 4, 1], "largest_force_eV_per_angstrom": 0.052, "relaxation_settled": true, "thickest_mixed_layer_angstrom": 0.0, "contact_atoms": 72, "contact_atoms_over_3.6_angstrom_from_the_semiconductors": 45, "structure_from_the_learned_potential": {"lattice_angstrom": [[4.614, 2.664, 0.0], [-7.689, 7.991, 0.0], [-4.577, 2.017, 36.101]], "species": ["Ni", "Ni", "Ni", "Ni", "Ni", "Ni", "Ni", "Ni", "Al", "Al", "Al", "Al", "Al", "Al", "Al", "Al", "Ni", "Ni", "Ni", "Ni", "Ni", "Ni", "Ni", "Ni", "Si", "Si", "Si", "Si", "Si", "Si", "Si", "C", "C", "C", "C", "C", "C", "C", "Si", "Si", "Si", "Si", "Si", "Si", "Si", "C", "C", "C", "C", "C", "C", "C", "Si", "Si", "Si", "Si", "Si", "Si", "Si", "C", "C", "C", "C", "C", "C", "C", "Si", "Si", "Si", "Si", "Si", "Si", "Si", "C", "C", "C", "C", "C", "C", "C", "Si", "Si", "Si", "Si", "Si", "Si", "Si", "C", "C", "C", "C", "C", "C", "C", "Si", "Si", "Si", "Si", "Si", "Si", "Si", "C", "C", "C", "C", "C", "C", "C", "Si", "Si", "Si", "Si", "Si", "Si", "Si", "C", "C", "C", "C", "C", "C", "C", "Si", "Si", "Si", "Si", "Si", "Si", "Si", "C", "C", "C", "C", "C", "C", "C", "Si", "Si", "Si", "Si", "Si", "Si", "Si", "Ni", "Ni", "Ni", "Ni", "Ni", "Ni", "Ni", "Ni", "Al", "Al", "Al", "Al", "Al", "Al", "Al", "Al", "Ni", "Ni", "Ni", "Ni", "Ni", "Ni", "Ni", "Ni", "Al", "Al", "Al", "Al", "Al", "Al", "Al", "Al", "Ni", "Ni", "Ni", "Ni", "Ni", "Ni", "Ni", "Ni", "Al", "Al", "Al", "Al", "Al", "Al", "Al", "Al"], "cartesian_positions_angstrom": [[3.158, 3.118, -15.482], [-1.868, 6.494, -15.478], [-0.512, 4.149, -15.454], [-3.197, 8.8, -15.458], [1.802, 5.471, -15.449], [0.856, 1.798, -15.403], [-4.161, 5.162, -15.396], [-5.492, 7.476, -15.372], [-1.004, 2.29, -13.886], [-0.053, 5.969, -13.882], [1.341, 3.652, -13.866], [-2.312, 4.656, -13.86], [-7.363, 7.956, -13.815], [-1.402, 8.286, -13.81], [-4.973, 9.34, -13.784], [-3.621, 6.999, -13.779], [-5.474, 7.492, -12.42], [-4.131, 5.14, -12.421], [0.85, 1.834, -12.422], [1.767, 5.517, -12.349], [-0.483, 4.086, -12.34], [3.105, 3.288, -12.091], [-1.743, 6.363, -12.085], [-3.148, 8.837, -12.045], [-7.634, 8.015, -10.44], [-1.492, 8.031, -10.439], [0.017, 5.34, -10.438], [-1.524, 2.676, -10.439], [1.525, 2.652, -10.387], [-3.095, 5.326, -10.385], [-4.627, 7.986, -10.361], [3.093, 3.554, -9.806], [-1.529, 6.234, -9.805], [-3.057, 8.893, -9.799], [0.002, 3.564, -9.767], [-3.066, 3.552, -9.764], [-6.141, 8.888, -9.714], [-4.603, 6.225, -9.714], [3.082, 3.55, -7.888], [-1.538, 6.226, -7.887], [-3.07, 8.886, -7.882], [-0.005, 3.561, -7.869], [-3.073, 3.548, -7.867], [-6.154, 8.884, -7.84], [-4.614, 6.216, -7.84], [1.543, 4.434, -7.261], [-1.542, 4.451, -7.261], [-4.607, 9.771, -7.259], [-3.072, 7.112, -7.259], [-0.008, 1.783, -7.252], [-0.001, 7.097, -7.251], [-6.156, 7.104, -7.24], [-0.004, 1.78, -5.352], [-6.154, 7.104, -5.345], [-4.61, 9.77, -5.354], [0.0, 7.1, -5.351], [-3.072, 7.107, -5.354], [1.541, 4.438, -5.357], [-1.539, 4.445, -5.357], [1.538, 0.892, -4.726], [-4.612, 6.216, -4.725], [-3.077, 8.88, -4.72], [-3.074, 3.551, -4.726], [-1.538, 6.218, -4.722], [3.076, 3.552, -4.722], [-0.001, 3.556, -4.726], [1.538, 0.888, -2.832], [-4.614, 6.215, -2.832], [-3.076, 8.879, -2.832], [-3.076, 3.552, -2.832], [-1.538, 6.215, -2.832], [3.076, 3.552, -2.832], [0.0, 3.552, -2.832], [-4.614, 7.991, -2.209], [-3.076, 5.327, -2.209], [-1.538, 7.991, -2.209], [-1.538, 2.664, -2.209], [0.0, 5.327, -2.209], [0.0, 0.0, -2.209], [1.538, 2.664, -2.209], [-4.614, 7.991, -0.315], [-3.076, 5.327, -0.315], [-1.538, 7.991, -0.315], [-1.538, 2.664, -0.315], [0.0, 5.327, -0.315], [0.0, 0.0, -0.315], [1.538, 2.664, -0.315], [1.538, 0.888, 0.315], [-4.614, 6.215, 0.315], [-3.076, 8.879, 0.315], [-3.076, 3.552, 0.315], [-1.538, 6.215, 0.315], [3.076, 3.552, 0.315], [0.0, 3.552, 0.315], [1.538, 0.888, 2.203], [-4.614, 6.215, 2.203], [-3.076, 8.879, 2.203], [-3.076, 3.552, 2.203], [-1.538, 6.215, 2.203], [3.076, 3.552, 2.203], [0.0, 3.552, 2.203], [0.0, 1.776, 2.826], [-6.152, 7.103, 2.826], [-4.614, 9.767, 2.826], [0.0, 7.103, 2.826], [-3.076, 7.103, 2.826], [1.538, 4.44, 2.826], [-1.538, 4.44, 2.826], [0.002, 1.769, 4.706], [-6.159, 7.098, 4.72], [-4.608, 9.765, 4.735], [-0.005, 7.108, 4.706], [-3.073, 7.108, 4.735], [1.535, 4.444, 4.707], [-1.535, 4.434, 4.707], [1.537, 0.877, 5.348], [-4.622, 6.219, 5.348], [-3.069, 8.883, 5.424], [-3.086, 3.564, 5.333], [-1.528, 6.202, 5.352], [3.07, 3.565, 5.352], [0.007, 3.536, 5.333], [0.014, 3.512, 7.203], [-3.101, 3.581, 7.203], [-6.151, 8.864, 7.222], [-4.625, 6.22, 7.223], [3.05, 3.592, 7.231], [-1.513, 6.17, 7.232], [-3.062, 8.884, 7.357], [1.566, 2.618, 7.848], [-3.098, 5.372, 7.848], [-1.576, 2.746, 7.842], [0.054, 5.249, 7.842], [-4.627, 7.981, 7.9], [-0.032, 0.081, 7.911], [-1.482, 7.919, 7.911], [-1.807, 3.183, 9.705], [0.318, 4.826, 9.706], [-3.243, 5.657, 9.728], [1.74, 2.349, 9.729], [-0.306, 0.598, 9.75], [-1.171, 7.416, 9.752], [-4.631, 7.979, 9.803], [2.253, 4.119, 10.987], [-1.456, 5.211, 10.991], [0.838, 6.556, 10.99], [-0.053, 2.765, 10.996], [-4.145, 9.768, 11.162], [-2.839, 7.505, 11.166], [-5.071, 6.219, 11.207], [-6.375, 8.474, 11.212], [0.398, 4.666, 12.696], [-1.913, 3.33, 12.696], [-0.943, 6.977, 12.757], [-0.58, 1.014, 12.76], [-2.303, 9.32, 12.775], [-3.243, 5.64, 12.782], [1.732, 2.358, 12.785], [-4.597, 7.996, 12.864], [-0.102, 2.859, 14.327], [2.209, 4.192, 14.342], [-1.414, 5.139, 14.327], [0.89, 6.469, 14.34], [-5.078, 6.131, 14.334], [-6.45, 8.508, 14.326], [-2.752, 7.472, 14.344], [-4.124, 9.849, 14.35], [-1.907, 3.336, 15.944], [-3.251, 5.656, 15.924], [-4.606, 7.989, 15.905], [1.733, 2.334, 15.915], [0.391, 4.662, 15.942], [-0.946, 6.985, 15.931], [-2.291, 9.326, 15.914], [-0.563, 1.012, 15.924], [-1.431, 5.164, 17.532], [-2.78, 7.497, 17.505], [-4.122, 9.822, 17.482], [2.225, 4.157, 17.488], [0.877, 6.495, 17.502], [-5.082, 6.163, 17.51], [-6.424, 8.49, 17.52], [-0.078, 2.827, 17.522], [-1.917, 3.314, 19.084], [-3.26, 5.656, 19.091], [-4.6, 8.004, 19.091], [1.754, 2.344, 19.09], [0.416, 4.661, 19.09], [-0.943, 6.993, 19.092], [-2.306, 9.326, 19.086], [-0.58, 0.996, 19.082]]}, "structure_relaxed_in_r2scan": {"lattice_angstrom": [[4.614, 2.664, 0.0], [-7.689, 7.991, 0.0], [-4.604, 2.001, 36.186]], "species": ["Ni", "Ni", "Ni", "Ni", "Ni", "Ni", "Ni", "Ni", "Al", "Al", "Al", "Al", "Al", "Al", "Al", "Al", "Ni", "Ni", "Ni", "Ni", "Ni", "Ni", "Ni", "Ni", "Si", "Si", "Si", "Si", "Si", "Si", "Si", "C", "C", "C", "C", "C", "C", "C", "Si", "Si", "Si", "Si", "Si", "Si", "Si", "C", "C", "C", "C", "C", "C", "C", "Si", "Si", "Si", "Si", "Si", "Si", "Si", "C", "C", "C", "C", "C", "C", "C", "Si", "Si", "Si", "Si", "Si", "Si", "Si", "C", "C", "C", "C", "C", "C", "C", "Si", "Si", "Si", "Si", "Si", "Si", "Si", "C", "C", "C", "C", "C", "C", "C", "Si", "Si", "Si", "Si", "Si", "Si", "Si", "C", "C", "C", "C", "C", "C", "C", "Si", "Si", "Si", "Si", "Si", "Si", "Si", "C", "C", "C", "C", "C", "C", "C", "Si", "Si", "Si", "Si", "Si", "Si", "Si", "C", "C", "C", "C", "C", "C", "C", "Si", "Si", "Si", "Si", "Si", "Si", "Si", "Ni", "Ni", "Ni", "Ni", "Ni", "Ni", "Ni", "Ni", "Al", "Al", "Al", "Al", "Al", "Al", "Al", "Al", "Ni", "Ni", "Ni", "Ni", "Ni", "Ni", "Ni", "Ni", "Al", "Al", "Al", "Al", "Al", "Al", "Al", "Al", "Ni", "Ni", "Ni", "Ni", "Ni", "Ni", "Ni", "Ni", "Al", "Al", "Al", "Al", "Al", "Al", "Al", "Al"], "cartesian_positions_angstrom": [[3.193, 3.138, -15.522], [-1.838, 6.526, -15.527], [-0.478, 4.173, -15.468], [-3.166, 8.827, -15.488], [1.837, 5.492, -15.47], [0.888, 1.814, -15.411], [-4.134, 5.188, -15.413], [-5.468, 7.5, -15.38], [-0.966, 2.31, -13.904], [-0.021, 6.003, -13.907], [1.38, 3.675, -13.901], [-2.28, 4.685, -13.902], [-7.33, 7.977, -13.826], [-1.37, 8.31, -13.828], [-4.945, 9.36, -13.819], [-3.595, 7.022, -13.822], [-5.441, 7.514, -12.446], [-4.08, 5.153, -12.457], [0.883, 1.883, -12.456], [1.84, 5.516, -12.378], [-0.454, 4.169, -12.384], [3.149, 3.273, -12.075], [-1.743, 6.422, -12.08], [-3.125, 8.849, -12.029], [-7.636, 8.01, -10.421], [-1.494, 8.027, -10.421], [0.016, 5.312, -10.437], [-1.541, 2.683, -10.436], [1.505, 2.627, -10.399], [-3.122, 5.315, -10.399], [-4.648, 7.97, -10.374], [3.074, 3.552, -9.808], [-1.538, 6.212, -9.808], [-3.072, 8.88, -9.787], [-0.002, 3.543, -9.746], [-3.083, 3.552, -9.748], [-6.144, 8.876, -9.697], [-4.611, 6.222, -9.698], [3.072, 3.544, -7.894], [-1.546, 6.215, -7.894], [-3.08, 8.876, -7.882], [-0.01, 3.548, -7.867], [-3.083, 3.543, -7.868], [-6.159, 8.873, -7.838], [-4.622, 6.21, -7.838], [1.536, 4.43, -7.254], [-1.547, 4.442, -7.254], [-4.613, 9.766, -7.251], [-3.076, 7.103, -7.252], [-0.015, 1.771, -7.243], [-0.01, 7.091, -7.243], [-6.164, 7.095, -7.23], [-0.009, 1.774, -5.351], [-6.159, 7.098, -5.344], [-4.614, 9.767, -5.353], [-0.006, 7.095, -5.351], [-3.076, 7.103, -5.353], [1.537, 4.434, -5.356], [-1.542, 4.441, -5.356], [1.535, 0.888, -4.722], [-4.615, 6.212, -4.722], [-3.081, 8.876, -4.716], [-3.078, 3.548, -4.723], [-1.543, 6.213, -4.718], [3.072, 3.548, -4.717], [-0.004, 3.551, -4.723], [1.538, 0.888, -2.832], [-4.614, 6.215, -2.832], [-3.076, 8.879, -2.832], [-3.076, 3.552, -2.832], [-1.538, 6.215, -2.832], [3.076, 3.552, -2.832], [0.0, 3.552, -2.832], [-4.614, 7.991, -2.209], [-3.076, 5.327, -2.209], [-1.538, 7.991, -2.209], [-1.538, 2.664, -2.209], [0.0, 5.327, -2.209], [0.0, 0.0, -2.209], [1.538, 2.664, -2.209], [-4.614, 7.991, -0.315], [-3.076, 5.327, -0.315], [-1.538, 7.991, -0.315], [-1.538, 2.664, -0.315], [0.0, 5.327, -0.315], [0.0, 0.0, -0.315], [1.538, 2.664, -0.315], [1.538, 0.888, 0.315], [-4.614, 6.215, 0.315], [-3.076, 8.879, 0.315], [-3.076, 3.552, 0.315], [-1.538, 6.215, 0.315], [3.076, 3.552, 0.315], [0.0, 3.552, 0.315], [1.538, 0.888, 2.203], [-4.614, 6.215, 2.203], [-3.076, 8.879, 2.203], [-3.076, 3.552, 2.203], [-1.538, 6.215, 2.203], [3.076, 3.552, 2.203], [0.0, 3.552, 2.203], [0.0, 1.776, 2.826], [-6.152, 7.103, 2.826], [-4.614, 9.767, 2.826], [0.0, 7.103, 2.826], [-3.076, 7.103, 2.826], [1.538, 4.44, 2.826], [-1.538, 4.44, 2.826], [0.001, 1.767, 4.707], [-6.158, 7.099, 4.721], [-4.609, 9.765, 4.738], [-0.007, 7.107, 4.707], [-3.075, 7.106, 4.738], [1.532, 4.443, 4.709], [-1.538, 4.431, 4.708], [1.536, 0.877, 5.344], [-4.624, 6.218, 5.344], [-3.066, 8.883, 5.418], [-3.09, 3.564, 5.328], [-1.528, 6.198, 5.348], [3.067, 3.567, 5.349], [0.004, 3.532, 5.328], [0.012, 3.514, 7.201], [-3.101, 3.579, 7.202], [-6.155, 8.866, 7.222], [-4.625, 6.217, 7.223], [3.045, 3.594, 7.231], [-1.515, 6.165, 7.23], [-3.07, 8.881, 7.358], [1.564, 2.618, 7.84], [-3.1, 5.37, 7.84], [-1.578, 2.752, 7.84], [0.057, 5.246, 7.84], [-4.636, 7.977, 7.892], [-0.038, 0.084, 7.908], [-1.483, 7.913, 7.906], [-1.802, 3.179, 9.706], [0.322, 4.842, 9.706], [-3.237, 5.645, 9.718], [1.733, 2.363, 9.718], [-0.303, 0.584, 9.749], [-1.175, 7.437, 9.746], [-4.632, 7.982, 9.788], [2.284, 4.104, 10.971], [-1.452, 5.243, 10.979], [0.852, 6.561, 10.987], [-0.042, 2.787, 10.989], [-4.147, 9.76, 11.152], [-2.844, 7.509, 11.147], [-5.05, 6.23, 11.18], [-6.362, 8.492, 11.191], [0.41, 4.673, 12.719], [-1.904, 3.336, 12.718], [-0.938, 6.992, 12.769], [-0.572, 1.015, 12.771], [-2.295, 9.325, 12.78], [-3.24, 5.655, 12.795], [1.745, 2.361, 12.798], [-4.59, 7.997, 12.873], [-0.089, 2.855, 14.357], [2.224, 4.187, 14.387], [-1.412, 5.156, 14.353], [0.891, 6.486, 14.373], [-5.082, 6.149, 14.382], [-6.442, 8.504, 14.353], [-2.751, 7.491, 14.393], [-4.11, 9.844, 14.396], [-1.899, 3.344, 15.959], [-3.245, 5.663, 15.953], [-4.603, 7.998, 15.951], [1.739, 2.335, 15.945], [0.395, 4.668, 15.958], [-0.939, 6.99, 15.961], [-2.285, 9.336, 15.964], [-0.552, 1.016, 15.956], [-1.425, 5.169, 17.57], [-2.771, 7.499, 17.532], [-4.121, 9.835, 17.508], [2.228, 4.168, 17.49], [0.887, 6.497, 17.514], [-5.074, 6.163, 17.532], [-6.423, 8.5, 17.573], [-0.077, 2.839, 17.556], [-1.918, 3.315, 19.125], [-3.258, 5.657, 19.133], [-4.59, 8.006, 19.132], [1.761, 2.361, 19.129], [0.426, 4.671, 19.129], [-0.932, 7.001, 19.134], [-2.3, 9.328, 19.127], [-0.585, 1.006, 19.124]]}}], "notes_on_the_results": {"notes": ["the search could add or remove atoms at the chemical potentials given, as if from a reservoir, and the interface energy includes what that gained; had the two crystals been their only source, with pure elements left over, the same cells would give 3.01 J/m², or less if those elements reacted in turn"]}, "run_times": ["structure search with the learned potential PET-MAD, 4 runs (101 to 191 atoms): 669 to 1,117 s each on 16 vCPUs (AMD EPYC).", "r²SCAN relaxation in our DFT code, 2 runs (179 to 191 atoms): 78 to 364 s each on 16 vCPUs (AMD EPYC, Intel Xeon).", "r²SCAN single point in our DFT code (179 atoms): 550 s on 16 vCPUs (AMD EPYC).", "r²SCAN single point in our DFT code (191 atoms): 246 s on 16 vCPUs (AMD EPYC)."]}